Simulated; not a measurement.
{"formula": "SiC", "space_group": "F-43m", "property": "point defect", "of": {"defect": "Sb on C's site"}, "method": {"name": "DD-RSH-CAM supercell at one k-point, with the atoms relaxed from where r²SCAN left them after a search in PBEsol, and corrected for its size, with r²SCAN's changes of energy in a larger supercell of 144 atoms", "program": "VASP 6.6.1, with our DFT code for the band gap and the permittivities, and pydefect 0.10.1 for the correction", "known_error": "This sort of defect wasn't checked systematically, but donors' levels deeper than 0.1 eV were 0.4 eV from measured ones on average, and anion vacancies' 0.2 eV; those tests had no larger supercell and no relaxation in the hybrid. This method failed a later check on impurities of many sorts, though it would have passed without the cases in Ge. It missed 6 of 24 measured levels, and we allowed at most a fifth. With each missed one put at a band edge, it was off by 19% of the gap on average, and a guess of mid-gap by 28%. That leaves out 82 more, which it hadn't settled or hadn't been run for. Of the 17 in hosts other than Ge it missed 3, and was off by 14%, against that guess's 25%."}, "notes": ["Charges from +1 to −1 were calculated, in a supercell of 72 atoms whose images lie 9.7 Å apart. There, at one mean-value k-point, away from Γ, VASP relaxed nine defect structures with PBEsol, and then, with r²SCAN, the best at each charge that the defect held. A relaxation stops, often at its first step in the second functional, once it is predicted to gain under 4 meV more in the first or 8 meV in the second, and that gain is counted. One that runs out of steps may have up to 50 meV left. The size correction (after Kumagai and Oba) uses a static permittivity of 9.8.", "Only the nearest neighbours are listed, so longer bonds may be left out.", "A shallow level's depth isn't the hybrid's own, since the model takes its mass and permittivity from the study in r²SCAN.", "The remaining notes are on the crystal's structure and ground state.", "The gap in r²SCAN is typically 20 to 30% too narrow, by our tests."], "caution": "Some of these results are doubtful; see the notes after them.", "structure": {"cell": {"a": 4.356}, "sites": [["Si", "4a", 0, 0, 0], ["C", "4c", 0.25, 0.25, 0.25]], "relaxed_in": "r²SCAN", "starting_structure": "a measured one from the Crystallography Open Database"}, "values": {"host_band_gap_eV": 2.46, "stable_charges": [1, 0], "further_charges_may_be_stable": true, "transition_levels": [{"charges": "+1/0", "above_valence_band_eV": 2.41, "below_conduction_band_eV": 0.04, "kind": "shallow donor"}]}, "ground_state": {"method": "r²SCAN", "program": "our DFT code", "energy_above_hull_meV_per_atom": 0, "magnetic_order": "none"}, "notes_on_the_results": {"notes": ["VASP then relaxed the perfect cell and two of the defect's structures in DD-RSH-CAM, on the same lattice. The perfect cell's atoms hardly moved. The valence-band top is the perfect cell's highest level, moved by r²SCAN's step from its k-point to the true top, and the gap of 2.5 eV is DD-RSH-CAM's by our DFT code. DD-RSH-CAM's share of exact exchange falls from 100% at short range to 15% at long range, which is the inverse of the crystal's electronic permittivity, and is half way between at 0.3 Å.", "With r²SCAN, VASP also relaxed the states that are stable or nearly so in a larger supercell, of 144 atoms whose images lie 12.7 Å apart, and corrected them likewise. That changed their energies by −0.13 eV at +1. DD-RSH-CAM wasn't run in that cell, and its energies at those charges are given the same changes.", "As the Fermi level rises through the gap, the defect's charge goes from +1 to 0. (+1/0) is shallow: no deeper state of its electron was found, and a hydrogen-like model with a calculated band mass of 0.29 free-electron masses binds it by roughly 0.042 eV. No negative state was found to be stable in the gap.", "Counting from the valence-band top, the study from r²SCAN's energies, in HSE06's gap of 2.2 eV, has (+1/0) shallow, about 0.042 eV from the conduction-band bottom by a hydrogen-like model.", "At a charge of +1, it has 4 Si at 2.30 Å, where C had 4 Si at 1.89 Å.", "The defect's own relaxation in DD-RSH-CAM gained 0.00 eV at +1 and 0.03 eV at 0.", "At a charge of −1 the extra electrons spread widely from each of the search's usual starting structures that settled in PBEsol, whose conduction band lies too low. So three distorted starting structures were relaxed again at a k-point where that band lies 0.87 eV higher. None gave a settled structure with those electrons localised in the gap. A DX centre isn't ruled out.", "The functionals r²SCAN, HSE06 and DD-RSH-CAM agree that this defect can turn positive (a donor level), and that it is stable at a charge of +1 and 0. A level counts here however deep it is, and needn't dope the crystal. Further charges may be stable in each. The one level that can be compared is (+1/0): r²SCAN, HSE06 and DD-RSH-CAM make it shallow by the same hydrogen-like model, and differ by under 1% of the gap. These results aren't independent: each hybrid starts from r²SCAN's structures and spins and tries no other charge, and r²SCAN takes HSE06's band edges.", "Across a series of dopants on C's site in this crystal, r²SCAN, HSE06 and DD-RSH-CAM only partly agree on the trend of the levels that all three give as values. Among 7 dopants, 14 pairs of those levels have the same charges and lie at least 5% of the gap apart in some functional, and all three put 10 of these pairs in the same order. That leaves out any level that one of them doesn't settle, on which they may agree less. On whether a dopant can turn positive, negative, both or neither anywhere in the gap, they agree for 7 of the 7 whose stable charges all three give."]}, "run_times": {"this_property": ["Our DFT code, r²SCAN DFPT permittivity and Born charges with their ground state (2 atoms, 432 k-points, further k-points of its own for the field's response): 5 s on 4 vCPUs (Intel Xeon Platinum 8488C).", "Our DFT code, RPA@r²SCAN dielectric matrix at one q-point with its ground state (2 atoms, 16 k-points, 186 empty bands, 150 eV screening cutoff): 2 s on 4 vCPUs (Intel Xeon).", "Our DFT code, DD-RSH-CAM single point (2 atoms, 432 k-points): 3 s on 16 vCPUs (AMD EPYC).", "Our DFT code, DD-RSH-CAM's screened stand-in single point with band energies (2 atoms, 432 k-points, bands at 1 k-point): 5 s on 16 vCPUs (AMD EPYC).", "Our DFT code, r²SCAN single point (2 atoms, 432 k-points): 3 s on 4 vCPUs (AMD EPYC).", "Our DFT code, HSE06 single point with band energies (2 atoms, 432 k-points, bands at 1 k-point): 4 s on 16 vCPUs (AMD EPYC).", "Our DFT code, r²SCAN single point with band energies (2 atoms, 10×10×10 k-mesh, bands at 4 k-points): 3 s on 4 vCPUs (AMD EPYC).", "Our DFT code, r²SCAN DFPT Γ-point phonons, permittivity and Born charges with their ground state (2 atoms, 432 k-points, further k-points of its own for the field's response): 5 s on 4 vCPUs (AMD EPYC).", "pydefect, finite-size charge corrections, 10 runs: 2 to 3 s each on 4 vCPUs (AMD EPYC), summing to 24 s.", "Its runs, timed or not, include those on the perfect crystal, and the semilocal search for the defect's structures."]}}